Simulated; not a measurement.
{"formula": "Ba2MnBr6", "space_group": "P2_1/c", "property": "altermagnetism and spin splitting", "method": {"name": "r²SCAN+U+rVV10 (U = 1.7 eV on Mn)", "program": "dft", "known_error": "Its classing of a given order agreed with a second analysis for all 137 antiferromagnets in our tests, and r²SCAN overstated the largest splitting by 40% in the one metal that we set against photoemission (Yang et al., arXiv:2405.12575)."}, "notes": ["These values belong to the calculated collinear order, which may well not be the real one, and another order would have others.", "The remaining notes are on the crystal's structure and ground state.", "In our tests on five chlorides and bromides, the gap in r²SCAN with a U was up to 1.5 eV too narrow.", "r²SCAN+U+rVV10 can choose the wrong magnetic order, or give one to a crystal that really has none."], "caution": "Some of these results are doubtful; see the notes after them.", "values": {"is_altermagnet": true, "largest_spin_moment_within_a_sphere_μB": 4.53, "wave_type": "d", "mean_splitting_in_the_top_1_eV_of_filled_states_eV": 0.01, "mean_splitting_in_the_bottom_1_eV_of_empty_states_eV": 0.011, "largest_splitting_in_those_filled_states_eV": 0.091, "is_clearly_below_other_sorts_of_order": false, "best_other_order_less_best_altermagnet_meV_per_magnetic_atom": 0.3}, "structure": {"cell": {"a": 6.917, "b": 8.281, "c": 12.081, "beta": 123.49}, "sites": [["Ba", "4e", 0.2873, 0.106, 0.7427], ["Mn", "2a", 0, 0, 0], ["Br", "4e", 0.1621, 0.0194, 0.2555], ["Br", "4e", 0.2101, 0.7032, 0.049], ["Br", "4e", 0.3734, 0.1672, 0.0471]], "relaxed_in": "r²SCAN+U+rVV10 (U = 1.7 eV on Mn)", "starting_structure": "a calculated one from the Alexandria database"}, "ground_state": {"method": "r²SCAN+U+rVV10", "program": "dft", "energy_above_hull_meV_per_atom": 5, "magnetic_order": "antiferromagnetic"}, "notes_on_the_results": {"notes": ["In the calculated order, spins are parallel out to 6.92 Å, and opposed in all of the Mn–Mn pairs at 7.32 Å and in all at 7.44 Å. The real crystal's pattern can be another.", "It is an altermagnet, of d-wave type. No translation or inversion takes one spin's atoms to the other's, but a twofold screw rotation does. So the two spins' bands are split, with a sign that changes across two surfaces through Γ. Of the orders that were searched, the best that isn't an altermagnet lies within 0.5 meV per Mn of it, which is too close to rank. That compares the best order of each sort on the structure and k-points of the search's rougher runs, and so leaves out what each gains by relaxing. An order that alternates from cell to cell is no altermagnet. For each of the 7 distinct ways to double the cell, the one that is most like this order was also run, with no atom moved from this order's own relaxed structure. The lowest of those, which alternates across the (010) planes, lies within 0.5 meV per Mn of it, which is too close to rank. The energy that is given for the best other order counts the lowest of the doubled cells too.", "The splittings leave out spin–orbit coupling, and are between each band and the same band of the other spin at its k-point. A mean splitting is over a mesh of 251 k-points that is skewed to keep off the planes where symmetry allows no splitting. The largest splitting found in the top 1 eV of the filled states is 0.091 eV, between −0.94 and −0.85 eV from the valence top, at a point near k = (0.25, 0.25, −0.58). Bands are paired in order of energy, which understates a splitting where they cross. Here k is in the reciprocal axes of the conventional cell."]}, "run_times": {"this_property": ["r²SCAN+U+rVV10 single point with band energies (18 atoms, 72 k-points, bands at 125 k-points, spin-polarised): 32 s on 16 vCPUs (AMD EPYC).", "r²SCAN+U+rVV10 single point, 8 runs (spin-polarised): from 17 s to 65 s (both of those: 36 atoms, 24 k-points) on 16 vCPUs, summing to 4.2 min.", "Together these used 75 vCPU-minutes."]}}